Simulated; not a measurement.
{"formula": "Sc2MgCSb", "space_group": "P4/mmm", "property": "orbital make-up of the electronic states", "method": {"name": "r²SCAN, with Löwdin's projections of the states", "program": "our DFT code", "known_error": "In our tests on 61 crystals, our DFT code and VASP agreed within 0.05 eV on a centre and 1 point on a share nine times in ten, but another choice of orbitals often changes a share by 10 to 60% of itself, and typically moves a centre by 0.1 eV, or by 0.3 for an early metal's d and 0.7 for a metal's p."}, "notes": ["Our DFT code projects the states on free atoms' orbitals, made orthogonal by Löwdin's method, and our own script averages over energy, so counts and shares are approximate.", "A shell's centre is the mean energy of the middle 80% of its filled states, over all its element's atoms, and its marks are the means around their 10% and 90% points. Its count includes its share of the bonds, so a formally empty shell has one too.", "Energies are from the Fermi level, and states are counted down to −17 eV. A shell may have gaps between its marks, so its centre is a mean and needn't be a level. Weight in a distant band can pull a mark far out, and the centre too.", "Densities of states are of both spins, and are converged to about 5%, except beside narrow peaks and in dips. Those at the Fermi level are averaged over about 0.1 eV, so beside a steep edge they take in its tail.", "The rest of the states lies in shells that aren't named, such as most elements' outer s, or in no orbital, as between the atoms. Most metals' empty p shells aren't projected on, so their neighbours' counts and shares take in part of that weight.", "The d shell of Sc is wide enough to take in part of the neighbours' states, so its weight in the filled states and at the Fermi level can be too high.", "These states are calculated without spin–orbit coupling, which would split Sb 5p."], "structure": {"cell": {"a": 4.553, "c": 4.347}, "sites": [["Sc", "2e", 0, 0.5, 0.5], ["Mg", "1a", 0, 0, 0], ["C", "1b", 0, 0, 0.5], ["Sb", "1c", 0.5, 0.5, 0]], "relaxed_in": "r²SCAN", "starting_structure": "a calculated one from the Open Quantum Materials Database"}, "values": {"filled_shells": {"Sc 3d": {"electrons_per_atom": 1.9, "centre_eV": -2.95, "lower_mark_eV": null, "upper_mark_eV": -0.4}, "C 2p": {"electrons_per_atom": 3.8, "centre_eV": -3.12, "lower_mark_eV": -5.1, "upper_mark_eV": -1.9}, "Sb 5s": {"electrons_per_atom": 1.6, "centre_eV": -10.56, "lower_mark_eV": -11.2, "upper_mark_eV": -8.9}, "Sb 5p": {"electrons_per_atom": 4.2, "centre_eV": -3.9, "lower_mark_eV": -5.5, "upper_mark_eV": -2.3}}, "states_at_the_fermi_level_per_eV_per_atom": 0.37, "mean_states_per_eV_per_atom_in_ranges_from_the_fermi_level": {"−1.5 to 0 eV": 0.16, "−0.3 to 0 eV": 0.3, "0 to 0.3 eV": 0.48, "0 to 1.5 eV": 0.86}, "shares_at_the_fermi_level_percent": {"Sc 3d": 79, "C 2p": 5, "Sb 5p": 3, "Sb 5s": 1, "the rest": 12}, "states_at_the_fermi_level_per_eV_per_atom_of_its_element": {"Sc 3d": 0.73, "C 2p": 0.091, "Sb 5s": 0.011, "Sb 5p": 0.055}}, "ground_state": {"method": "r²SCAN", "program": "our DFT code", "energy_above_hull_meV_per_atom": 0, "magnetic_order": "none"}, "notes_on_the_results": {"notes": ["Part of Sc 3d lies far down, among the s bands, which pull its lower mark down to −7.8 eV, so that isn't given as a value.", "Within 1.5 eV of the Fermi level the density of states, per eV and atom and averaged over about 0.1 eV, is highest (1.24) at +1.30 eV. Within 1.5 eV of the Fermi level it is lowest (0.082) at −1.20 eV."]}, "run_times": {"this_property": ["Our DFT code, r²SCAN single point with density of states (5 atoms, 8×8×8 k-mesh, 15×15×15 k-mesh for the density of states): 24 s on 4 vCPUs (AMD EPYC)."]}}